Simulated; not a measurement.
{"formula": "VCoGe", "space_group": "F-43m", "property": "band gap", "method": {"name": "HSE06, without phonons or spin–orbit coupling, but for the values that name the coupling", "program": "dft", "known_error": "In our tests on eight compounds of Cr, Fe, Co or Ni without moments, HSE06's gap was always wider than the measured one, by 0.5 to 2.3 eV, about as much as it lay above plain r²SCAN's."}, "notes": ["HSE06's band edges were sought on its k-mesh, at points where the ground state's bands lie at or near their edges, and where its own levels pointed to a narrower gap. So a place that symmetry doesn't fix is usually taken from those bands, and is only rough.", "Coordinates of k are in the reciprocal axes of the conventional cell."], "structure": {"cell": {"a": 5.469}, "sites": [["V", "4a", 0, 0, 0], ["Co", "4c", 0.25, 0.25, 0.25], ["Ge", "4b", 0.5, 0.5, 0.5]], "relaxed_in": "r²SCAN", "starting_structure": "a calculated one from the Open Quantum Materials Database"}, "values": {"band_gap_eV": 1.61, "gap_type": "indirect", "valence_top_at": "L", "conduction_bottom_at": "X", "least_direct_gap_eV": 2.13, "least_direct_gap_at": "near k = (1, 0.41, 0)", "band_gap_with_spin_orbit_eV": 1.6}, "ground_state": {"method": "r²SCAN", "program": "dft", "energy_above_hull_meV_per_atom": 0, "band_gap_eV": 0.93, "magnetic_order": "none"}, "notes_on_the_results": {"notes": ["The gap with spin–orbit coupling is HSE06's, less the 0.01 eV that the coupling takes from the gap in r²SCAN on this structure."]}, "run_times": {"this_property": ["HSE06 single point with band energies (3 atoms, 7×7×7 k-mesh, bands at 5 k-points): 14 s on 16 vCPUs (AMD EPYC).", "r²SCAN+SOC single point with band energies (3 atoms, 7×7×7 k-mesh, with a search for the band edges over many further k-points): 12 s on 4 vCPUs (AMD EPYC).", "Together these used 4.5 vCPU-minutes.", "Of these, the runs added for a study of the band edges with spin–orbit coupling (methods run: r²SCAN+SOC) used 48 vCPU-seconds.", "A calculation may also rest on runs that weren't added for it."]}}